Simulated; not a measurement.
{"formula": "SrFeSn(PO4)3", "space_group": "R-3", "property": "dielectric response", "method": {"name": "r²SCAN+U (U = 2.5 eV on Fe) finite displacements for the vibrations and the Born charges, by forces and Berry phases, and HSE06 perturbation theory for the electronic permittivity, at 0 K, in its magnetic order", "program": "dft", "known_error": "In our tests of this method on magnetic insulators in which HSE06 gave a value, most of them with a U, the electronic permittivity was typically 5% from the measured one (12 crystals, whose mean errors reached 10%), and the static one typically 7% (15, many measured at room temperature, whose mean errors reached 21%)."}, "notes": ["Perturbation theory here doesn't take r²SCAN with spin, so the electronic permittivity is HSE06's, on the same structure.", "The indices and the reflectance, at normal incidence, hold well below the gap and above the vibrations, and the polarisability is by Clausius and Mossotti's relation. A single permittivity is a mean over directions, and the single index and the reflectance follow from the mean electronic permittivity. The principal indices are listed lowest first, and the birefringence is their spread.", "Tensors have x along a and y in the plane of a and b, and a Born tensor is that of the atom at its site's listed position, with a row for each direction of the field. An element's sites are numbered in the structure's order.", "The listed frequencies are harmonic, at Γ and transverse, with each degenerate set given once. Stability away from Γ wasn't calculated.", "The values leave out spin–orbit coupling.", "The remaining notes are on the crystal's structure and ground state.", "In our tests on oxides, the gap in r²SCAN with a U missed measured ones by 0.5 eV on average, and was about as often too wide as too narrow.", "r²SCAN+U can choose the wrong magnetic order, or give one to a crystal that really has none."], "caution": "The crystal's structure or ground state is in some doubt; see the notes after the results.", "structure": {"cell": {"a": 8.45, "c": 22.947}, "sites": [["Sr", "3a", 0, 0, 0], ["Sr", "3b", 0, 0, 0.5], ["Fe", "6c", 0, 0, 0.1513], ["Sn", "6c", 0, 0, 0.3516], ["P", "18f", 0.0024, 0.292, 0.7513], ["O", "18f", 0.0134, 0.2108, 0.6924], ["O", "18f", 0.0203, 0.829, 0.5885], ["O", "18f", 0.062, 0.8417, 0.1981], ["O", "18f", 0.0618, 0.8566, 0.9071]], "relaxed_in": "r²SCAN+U (U = 2.5 eV on Fe)", "starting_structure": "a calculated one from the Open Quantum Materials Database"}, "values": {"static_permittivity": 10.3, "electronic_permittivity": 2.87, "ionic_permittivity": 7.45, "refractive_index": 1.7, "principal_refractive_indices": [1.687, 1.687, 1.711], "birefringence": 0.023, "reflectance_below_the_gap": 0.067, "electronic_polarisability_Å3_per_formula_unit": 21.7, "static_permittivity_tensor": [[11.3, 0, 0], [0, 11.3, 0], [0, 0, 8.33]], "electronic_permittivity_tensor": [[2.85, 0, 0], [0, 2.85, 0], [0, 0, 2.93]], "born_charges_e": [{"site": "Sr1", "mean": 2.61, "tensor": [[2.3, -0.01, 0], [0.01, 2.3, 0], [0, 0, 3.22]]}, {"site": "Sr2", "mean": 2.61, "tensor": [[2.43, 0.09, 0], [-0.09, 2.43, 0], [0, 0, 2.96]]}, {"site": "Fe", "mean": 3.92, "tensor": [[3.87, 0.32, 0], [-0.32, 3.87, 0], [0, 0, 4.02]]}, {"site": "Sn", "mean": 4.48, "tensor": [[4.33, 0.23, 0], [-0.23, 4.33, 0], [0, 0, 4.77]]}, {"site": "P", "mean": 3.89, "tensor": [[3.79, -0.43, 0.1], [0.37, 4.14, 0.05], [0.46, -0.01, 3.75]]}, {"site": "O1", "mean": -1.85, "tensor": [[-1.32, 0.39, 0.52], [0.38, -1.85, -0.89], [0.43, -0.75, -2.39]]}, {"site": "O2", "mean": -1.96, "tensor": [[-1.34, 0.65, 0.17], [0.59, -2.89, -0.37], [0.2, -0.52, -1.64]]}, {"site": "O3", "mean": -1.83, "tensor": [[-1.4, 0.53, -0.47], [0.38, -2.04, 0.99], [-0.35, 0.93, -2.03]]}, {"site": "O4", "mean": -1.92, "tensor": [[-1.73, 1.03, -0.28], [0.85, -2.39, 0.37], [-0.31, 0.53, -1.64]]}], "infrared_active_frequencies_cm-1": [40, 69, 95, 107, 144, 165, 170, 181, 189, 204, 229, 231, 251, 266, 295, 304, 328, 359, 385, 422, 430, 452, 537, 544, 552, 562, 625, 648, 966, 1024, 1032, 1041, 1046, 1094, 1152, 1205], "permittivity_that_each_adds": [1.59, 1.13, 0.0, 0.02, 0.21, 0.28, 0.17, 0.44, 0.12, 0.01, 0.78, 0.16, 0.16, 0.01, 0.38, 0.06, 0.48, 0.46, 0.08, 0.01, 0.01, 0.0, 0.03, 0.01, 0.04, 0.0, 0.07, 0.02, 0.17, 0.1, 0.03, 0.18, 0.11, 0.08, 0.03, 0.02], "other_optical_frequencies_cm-1": [73, 133, 140, 147, 155, 161, 175, 199, 202, 216, 242, 255, 297, 297, 352, 370, 406, 424, 451, 461, 539, 552, 561, 567, 636, 671, 968, 1033, 1035, 1044, 1051, 1081, 1103, 1188], "highest_polar_longitudinal_frequency_cm-1": 1244}, "ground_state": {"method": "r²SCAN+U", "program": "dft", "energy_above_hull_meV_per_atom": 6, "magnetic_order": "antiferromagnetic"}, "notes_on_the_results": {"notes": ["Of the 7.45 that the ions add to the mean permittivity, 1.59 comes from the vibration at 40 cm⁻¹ (kinetic energy 70% Sr and 22% O), 1.13 from that at 69 cm⁻¹ (86% Sr) and 0.78 from that at 229 cm⁻¹ (67% O and 23% Fe). The polar vibrations' mean frequency, weighted by what each adds and taken over inverse squares, is 75 cm⁻¹.", "The lowest optical vibration's kinetic energy is 70% Sr and 22% O, and the highest one's 62% O and 38% P.", "The structure's symmetry forbids piezoelectricity.", "For comparison, the crystal was relaxed again and calculated wholly in PBEsol, with a U of 3.5 eV on Fe. Its volume there is 1.2% larger. Its gap on the k-mesh is then 2.51 eV. That gives a mean electronic permittivity of 3.29 and a static one of 10.9, with the lowest vibration at 43 cm⁻¹. That relaxation, and any run in PBEsol with phonons or Berry phases, count in this record's times, but not in its values.", "The remaining notes are on the crystal's structure and ground state.", "Started from a learned potential's guess instead, DFT relaxes the crystal into another form, with space group R-3 and 13.02 Å³ per atom, which is 3 meV per atom lower."]}, "run_times": {"this_property": ["r²SCAN+U finite-difference Γ-point phonons with their ground state (36 atoms, 25 k-points, spin-polarised): 18 min on 16 vCPUs (AMD EPYC).", "r²SCAN+U single point with Berry-phase polarisation, 37 runs (36 atoms, 3×3×3 k-mesh, spin-polarised): 17 to 34 s each on 16 vCPUs (AMD EPYC), summing to 16 min.", "HSE06 single point (36 atoms, 9 k-points, spin-polarised): 49 s on 16 vCPUs (AMD EPYC).", "HSE06 DFPT permittivity and Born charges with their ground state (36 atoms, 9 k-points, further k-points of its own for the field's response, spin-polarised): 5.0 min on 32 vCPUs (AMD EPYC).", "PBEsol+U single point (36 atoms, 25 k-points, spin-polarised): 27 s on 4 vCPUs (AMD EPYC).", "PBEsol+U single point (36 atoms, 98 k-points, spin-polarised): 28 s on 16 vCPUs (AMD EPYC).", "PBEsol+U relaxation (36 atoms, 25 k-points, spin-polarised, 7 steps): 25 s on 16 vCPUs (AMD EPYC).", "PBEsol+U single point with band energies, 3 runs (36 atoms, 98 k-points, spin-polarised): from 46 s (bands at 15 k-points) to 75 s (bands at 62 k-points) on 16 vCPUs (AMD EPYC), summing to 3.2 min.", "PBEsol+U DFPT Γ-point phonons, permittivity and Born charges with their ground state (36 atoms, 50 k-points, further k-points of its own for the field's response, spin-polarised): 6.7 min on 16 vCPUs (AMD EPYC).", "Together these used 15 vCPU-hours."]}}